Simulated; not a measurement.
{"material": "Pnma Nb₂C(100) on Fm-3m ThP(100)", "family": "joints between two conductors", "design": {"substrate": "ThP", "film": "Nb2C", "fit": 1}, "method": "One abrupt interface between two stoichiometric slabs in vacuum, at 0 K, with the film strained to the substrate. Indices are on the axes of each space group's standard setting. Each crystal was relaxed beforehand in r²SCAN+rVV10 in VASP. The learned potential PET-MAD ranked its faces and endings, and with D3 chose the arrangement, and but for magnetic metals and some other magnets set the film's thinning and inner displacements and each slab's far face, which DFT holds as they are. r²SCAN+rVV10 in our DFT code (PAW, 480 eV, dipole correction) relaxed up to 6 Å on each side of the interface, and the same atoms of each slab alone, for up to three pairs of endings. The values are those of the pair with the highest work of separation less the cost of its two cuts, which is the potential's less what the bare slabs gain in DFT.", "check_against_measurements": {"summary": "The works were compared with published values for 30 pairs. The 6 pairs of solid elements, whose values rest on estimated surface energies, were 0.27 J/m² off (root mean square), but the 24 of a metal on a carbide, nitride or boride, mostly measured as liquid drops and then raised by 28% (the median by which the solid metals' calculated surface energies exceed their liquids' measured surface tensions), were 1.3 J/m² too high on average, and their differences hardly beat predicting none (1.15 against 1.26 J/m²). The work functions of 41 faces, nearly all of elements, were 0.31 eV off, and 0.11 eV too low on average. Works between other compounds, and the distance, are unchecked. About a fifth of the library was added after this comparison: most of its magnets, ordered alloys and semimetals, every crystal of over 24 atoms, and those with Pr, Nd or a noble gas.", "properties": {"work of separation": {"bar": "missed, with an error in a change of 1.18 J/m², against a bar of 0.45 and 1.44 for predicting no change", "least_change_taken_as_resolved": "1.45 J/m²"}, "contact potential": {"bar": "missed, with an error in a change of 0.41 eV, against a bar of 0.30 and 0.82 for predicting no change", "least_change_taken_as_resolved": "0.45 eV"}}}, "warnings": ["Nothing tests how far the two crystals would react in time, or whether this interface could be grown. Other faces, endings or oxygen contents can give very different values."], "substrate": {"formula": "ThP", "space_group": "Fm-3m", "lattice_lengths_A": [5.854, 5.854, 5.854], "face": "(100)", "cells_in_the_ending": 1, "outer_planes_before_relaxing": "ThP, ThP at 2.9 Å", "on_the_relaxed_bare_face": "each element's outermost atom lies at a depth of 0.0 Å for P and 0.2 Å for Th", "bare_work_function_eV": 2.84}, "film": {"formula": "Nb2C", "space_group": "Pnma", "lattice_lengths_A": [10.951, 3.088, 4.964], "face": "(100)", "cells_in_the_ending": 1, "outer_planes_before_relaxing": "Nb, C at 0.9 Å, Nb at 1.7 Å, Nb at 2.7 Å", "on_the_relaxed_bare_face": "each element's outermost atom lies at a depth of 0.0 Å for Nb and 0.6 Å for C", "note": "The lattice lengths are the unstrained crystal's, and the bare levels the strained film's.", "bare_work_function_eV": 3.56}, "fit": "7 cells of Nb₂C(100) on 6 of ThP(100), with [011] along [001], in 102.8 Å² and 174 atoms; the film is strained by +0.3% and −4.4% in the plane and +1.6% along its normal", "values": {"work_of_separation_J_per_m2": 2.45, "shortest_distance_across_A": 2.43, "contact_potential_eV": 0.72}, "standard_errors": {"contact_potential_eV": 0.04}, "definitions": {"work_of_separation_J_per_m2": "The energy to part the interface into two relaxed slabs, with the film still strained.", "shortest_distance_across_A": "The shortest distance between an atom of the substrate and one of the film.", "contact_potential_eV": "The film's work function less the substrate's, on the bare faces that join.", "standard_errors": "Rough allowances for tied endings, a field in a slab, charge in r²SCAN's bands or a semimetal's gap on the k-mesh. They aren't statistical, and leave out the method's own error."}, "search": ["the learned potential PET-MAD, with D3's dispersion, relaxed 32 placings of 2 pairs of endings, and has a work of separation of 2.52 J/m² for this one", "ThP ends, before relaxing and in one cell of its face, in ThP, ThP at 2.9 Å", "Nb₂C ends, before relaxing and in one cell of its face, in Nb, C at 0.9 Å, Nb at 1.7 Å, Nb at 2.7 Å"], "other_endings": ["in the same DFT with Nb₂C ending in another arrangement of the same planes, which ranks 0.14 J/m² behind: contact potential +0.63 eV and work of separation 2.45 J/m², with a bare work function of 3.47 eV for Nb₂C and Nb–P nearest across (its joined cell's furthest atom, of Th, moved 0.64 Å)", "another pair of endings ties with the first, in this ranking or in the potential's alone, so its values could have come first"], "bonding": "shortest distance across 2.43 Å (Nb–P, the film's atom first); contacts within 1.17 times their covalent radii and 0.7 Å of both atoms' shortest: Nb–P 9.7 per nm² at 2.43–2.98 Å, Nb–Th 6.8 per nm² at 2.81–3.50 Å, C–Th 3.9 per nm² at 2.90–3.20 Å", "structure": {"cell_A": [[4.14, 4.14, 0.0], [-12.419, 12.419, 0.0], [0.0, 0.0, 40.32]], "symbols": "Th P Th P Th P Th P Th P Th P Th P Th P Th P Th P Th P Th P Th P Th P Th P Th P Th P Th P Th P Th P Th P Th P Th P Th P Nb C Nb Nb C Nb Nb C Nb Nb C Nb Nb C Nb Nb C Nb Nb C Nb Nb C Nb Nb C Nb Nb C Nb Nb C Nb Nb C Nb Nb C Nb Nb C Nb Nb C Nb Nb C Nb Nb C Nb Nb C Nb Nb C Nb Nb C Nb Nb C Nb Nb C Nb Nb C Nb Nb C Nb Nb C Nb Nb C Nb Nb C Nb Nb C Nb Nb C Nb Nb C Nb Nb C Nb Nb C Nb Nb C Nb Nb C Nb Nb C Nb Nb C Nb Nb C Nb Nb C Nb Nb C Nb Nb C Nb Nb C Nb Nb C Nb", "substrate_atoms": 48, "positions_from_the_learned_potential_A": [[-6.2, 10.35, 7.21], [-8.27, 8.28, 7.01], [-8.28, 8.28, 10.0], [-6.21, 10.35, 9.99], [-6.24, 10.32, 12.9], [-4.15, 12.38, 12.79], [-4.36, 12.22, 15.52], [-6.51, 10.21, 15.99], [-10.34, 10.35, 7.21], [-8.27, 12.42, 7.01], [-8.28, 12.42, 10.0], [-10.35, 10.35, 9.99], [-10.24, 10.42, 12.89], [-8.21, 12.51, 12.84], [-7.8, 12.71, 15.63], [-9.95, 10.69, 15.87], [-2.06, 6.21, 7.21], [-4.13, 4.14, 7.01], [-4.14, 4.14, 10.0], [-2.07, 6.21, 9.99], [-2.13, 6.18, 12.95], [-0.05, 8.24, 12.98], [-0.1, 8.08, 15.94], [-2.25, 6.17, 15.89], [-6.2, 6.21, 7.21], [-4.13, 8.28, 7.01], [-4.14, 8.28, 10.0], [-6.21, 6.21, 9.99], [-2.17, 10.24, 12.94], [-4.24, 8.18, 12.95], [-4.72, 8.04, 15.85], [-2.45, 9.96, 16.03], [-10.34, 14.49, 7.21], [-12.41, 12.42, 7.01], [-12.42, 12.42, 10.0], [-10.35, 14.49, 9.99], [2.14, 2.15, 12.91], [-12.34, 12.49, 12.88], [-12.14, 12.64, 15.72], [-10.03, 14.62, 15.83], [-2.06, 2.07, 7.21], [0.01, 4.14, 7.01], [0.0, 4.14, 10.0], [-2.07, 2.07, 9.99], [-2.05, 2.1, 12.86], [0.02, 4.18, 12.99], [0.14, 4.19, 16.05], [-1.94, 2.13, 15.63], [0.11, 4.15, 33.31], [-0.83, 2.42, 32.72], [-2.36, 3.64, 31.83], [0.34, 2.78, 30.72], [1.29, 4.52, 29.88], [-1.91, 2.12, 29.04], [0.14, 4.28, 28.0], [1.08, 6.03, 27.14], [-2.12, 3.63, 26.26], [0.54, 2.74, 25.21], [-0.99, 3.96, 24.33], [-1.93, 2.21, 23.47], [0.14, 4.18, 22.43], [-0.83, 2.44, 21.6], [-2.35, 3.67, 20.77], [0.21, 2.82, 19.66], [1.17, 4.49, 18.72], [-1.97, 2.07, 18.04], [-0.48, 7.11, 33.31], [-1.42, 5.37, 32.72], [-2.95, 6.6, 31.83], [-0.25, 5.74, 30.72], [0.69, 7.48, 29.88], [-2.51, 5.07, 29.04], [-0.45, 7.23, 28.0], [-3.65, 4.84, 27.14], [-2.71, 6.59, 26.26], [-0.05, 5.7, 25.21], [-1.58, 6.91, 24.33], [-2.52, 5.17, 23.47], [-0.43, 7.15, 22.44], [-1.38, 5.41, 21.59], [-2.9, 6.66, 20.79], [-0.28, 5.77, 19.64], [0.67, 7.49, 18.71], [-2.44, 5.11, 18.13], [-5.21, 5.93, 33.31], [-2.01, 8.33, 32.72], [-3.54, 9.55, 31.83], [-0.84, 8.7, 30.72], [-4.04, 6.3, 29.88], [-3.1, 8.03, 29.04], [-5.18, 6.05, 28.0], [-4.24, 7.8, 27.14], [-3.3, 9.55, 26.26], [-0.64, 8.66, 25.21], [-2.17, 9.87, 24.33], [-3.11, 8.13, 23.47], [-5.16, 5.98, 22.44], [-1.95, 8.4, 21.59], [-3.47, 9.62, 20.74], [-0.82, 8.72, 19.65], [-3.98, 6.32, 18.81], [-2.88, 8.03, 18.06], [-6.39, 11.84, 33.31], [-7.34, 10.1, 32.72], [-8.86, 11.33, 31.83], [-6.17, 10.47, 30.72], [-5.22, 12.21, 29.88], [-8.42, 9.81, 29.04], [-6.36, 11.97, 28.0], [-9.56, 9.57, 27.14], [-8.63, 11.32, 26.26], [-5.97, 10.43, 25.21], [-7.49, 11.64, 24.33], [-8.44, 9.9, 23.47], [-6.36, 11.88, 22.37], [-7.28, 10.15, 21.53], [-8.86, 11.33, 20.7], [-6.1, 10.43, 19.57], [-5.2, 12.21, 18.64], [-8.5, 9.95, 18.01], [-5.8, 8.88, 33.31], [-6.74, 7.15, 32.72], [-8.27, 8.37, 31.83], [-5.58, 7.52, 30.72], [-4.63, 9.25, 29.88], [-3.69, 10.99, 29.04], [-5.77, 9.01, 28.0], [-4.83, 10.76, 27.14], [-8.04, 8.36, 26.26], [-5.38, 7.47, 25.21], [-6.9, 8.69, 24.33], [-3.71, 11.08, 23.47], [-5.76, 8.94, 22.42], [-6.69, 7.22, 21.57], [-8.23, 8.42, 20.7], [-5.47, 7.54, 19.66], [-4.54, 9.22, 18.72], [-3.54, 10.96, 18.13], [-6.98, 14.8, 33.31], [-7.93, 13.06, 32.72], [-9.46, 14.28, 31.83], [-6.76, 13.43, 30.72], [-9.95, 11.03, 29.88], [-9.01, 12.76, 29.04], [-6.96, 14.92, 28.0], [-10.15, 12.53, 27.14], [-9.22, 14.28, 26.26], [-6.56, 13.39, 25.21], [-8.09, 14.6, 24.33], [-9.03, 12.86, 23.47], [-6.96, 14.8, 22.4], [-7.9, 13.08, 21.52], [-9.48, 14.28, 20.77], [-6.92, 13.29, 19.44], [-10.14, 10.94, 18.88], [-9.55, 12.69, 17.86], [0.7, 1.2, 33.31], [-8.52, 16.02, 32.72], [2.37, 4.82, 31.83], [-11.49, 12.25, 30.72], [-10.54, 13.98, 29.88], [2.82, 3.3, 29.04], [0.73, 1.32, 28.0], [1.67, 3.07, 27.14], [2.61, 4.81, 26.26], [-11.29, 12.2, 25.21], [-0.4, 1.0, 24.33], [2.8, 3.39, 23.47], [0.72, 1.22, 22.44], [-8.53, 16.03, 21.6], [2.34, 4.83, 20.76], [-11.64, 12.19, 19.68], [-10.76, 13.95, 18.94], [2.66, 3.15, 18.12]], "relaxed_positions_A": [[-6.2, 10.35, 7.21], [-8.27, 8.28, 7.01], [-8.28, 8.28, 10.0], [-6.21, 10.35, 9.99], [-6.26, 10.31, 12.91], [-4.15, 12.38, 12.8], [-4.4, 12.22, 15.56], [-6.55, 10.22, 15.97], [-10.34, 10.35, 7.21], [-8.27, 12.42, 7.01], [-8.28, 12.42, 10.0], [-10.35, 10.35, 9.99], [-10.23, 10.44, 12.91], [-8.21, 12.53, 12.85], [-7.77, 12.74, 15.67], [-9.93, 10.76, 15.86], [-2.06, 6.21, 7.21], [-4.13, 4.14, 7.01], [-4.14, 4.14, 10.0], [-2.07, 6.21, 9.99], [-2.13, 6.17, 12.94], [-0.07, 8.24, 13.0], [-0.06, 8.06, 16.0], [-2.25, 6.19, 15.89], [-6.2, 6.21, 7.21], [-4.13, 8.28, 7.01], [-4.14, 8.28, 10.0], [-6.21, 6.21, 9.99], [-2.2, 10.23, 12.94], [-4.27, 8.16, 12.98], [-4.76, 8.06, 15.91], [-2.45, 9.93, 16.01], [-10.34, 14.49, 7.21], [-12.41, 12.42, 7.01], [-12.42, 12.42, 10.0], [-10.35, 14.49, 9.99], [2.16, 2.17, 12.9], [-12.32, 12.51, 12.91], [-12.11, 12.74, 15.8], [-9.97, 14.7, 15.77], [-2.06, 2.07, 7.21], [0.01, 4.14, 7.01], [0.0, 4.14, 10.0], [-2.07, 2.07, 9.99], [-2.04, 2.11, 12.86], [0.03, 4.19, 12.98], [0.16, 4.2, 16.01], [-1.94, 2.15, 15.62], [0.14, 4.12, 33.36], [-0.8, 2.38, 32.76], [-2.33, 3.61, 31.88], [0.36, 2.75, 30.77], [1.31, 4.49, 29.92], [-1.89, 2.08, 29.09], [0.17, 4.25, 28.04], [1.11, 5.99, 27.18], [-2.09, 3.6, 26.3], [0.57, 2.71, 25.25], [-0.96, 3.92, 24.37], [-1.9, 2.18, 23.51], [0.15, 4.16, 22.46], [-0.82, 2.42, 21.62], [-2.35, 3.66, 20.79], [0.2, 2.81, 19.64], [1.16, 4.48, 18.74], [-1.96, 2.05, 18.05], [-0.45, 7.08, 33.36], [-1.39, 5.34, 32.76], [-2.92, 6.56, 31.88], [-0.23, 5.71, 30.77], [0.72, 7.45, 29.92], [-2.48, 5.04, 29.09], [-0.42, 7.2, 28.04], [-3.62, 4.81, 27.18], [-2.69, 6.56, 26.3], [-0.03, 5.67, 25.25], [-1.55, 6.88, 24.37], [-2.5, 5.14, 23.51], [-0.42, 7.13, 22.47], [-1.37, 5.4, 21.62], [-2.89, 6.64, 20.81], [-0.27, 5.78, 19.64], [0.68, 7.49, 18.74], [-2.41, 5.09, 18.15], [-5.18, 5.9, 33.36], [-1.99, 8.3, 32.76], [-3.51, 9.52, 31.88], [-0.82, 8.67, 30.77], [-4.01, 6.26, 29.92], [-3.07, 8.0, 29.09], [-5.15, 6.02, 28.04], [-4.21, 7.77, 27.18], [-3.28, 9.51, 26.3], [-0.62, 8.62, 25.25], [-2.14, 9.84, 24.37], [-3.09, 8.09, 23.51], [-5.15, 5.96, 22.48], [-1.94, 8.38, 21.62], [-3.48, 9.6, 20.78], [-0.82, 8.72, 19.65], [-3.97, 6.3, 18.83], [-2.88, 8.0, 18.08], [-6.36, 11.81, 33.36], [-7.31, 10.07, 32.76], [-8.84, 11.29, 31.88], [-6.14, 10.44, 30.77], [-5.19, 12.18, 29.92], [-8.39, 9.77, 29.09], [-6.34, 11.93, 28.04], [-9.53, 9.54, 27.18], [-8.6, 11.29, 26.3], [-5.94, 10.4, 25.25], [-7.47, 11.61, 24.37], [-8.41, 9.87, 23.51], [-6.36, 11.87, 22.41], [-7.26, 10.13, 21.56], [-8.85, 11.3, 20.73], [-6.06, 10.44, 19.59], [-5.16, 12.2, 18.67], [-8.45, 9.95, 18.05], [-5.77, 8.85, 33.36], [-6.72, 7.12, 32.76], [-8.25, 8.34, 31.88], [-5.55, 7.48, 30.77], [-4.6, 9.22, 29.92], [-3.66, 10.96, 29.09], [-5.75, 8.98, 28.04], [-4.8, 10.72, 27.18], [-8.01, 8.33, 26.3], [-5.35, 7.44, 25.25], [-6.88, 8.65, 24.37], [-3.68, 11.05, 23.51], [-5.75, 8.92, 22.46], [-6.68, 7.2, 21.61], [-8.23, 8.39, 20.74], [-5.46, 7.52, 19.68], [-4.51, 9.21, 18.75], [-3.49, 10.96, 18.15], [-6.96, 14.77, 33.36], [-7.9, 13.03, 32.76], [-9.43, 14.25, 31.88], [-6.73, 13.4, 30.77], [-9.92, 11.0, 29.92], [-8.98, 12.73, 29.09], [-6.93, 14.89, 28.04], [-10.13, 12.5, 27.18], [-9.19, 14.24, 26.3], [-6.53, 13.35, 25.25], [-8.06, 14.57, 24.37], [-9.0, 12.82, 23.51], [-6.95, 14.79, 22.43], [-7.9, 13.06, 21.55], [-9.48, 14.26, 20.79], [-6.88, 13.28, 19.47], [-10.12, 10.94, 18.9], [-9.5, 12.66, 17.89], [0.73, 1.16, 33.36], [-8.49, 15.99, 32.76], [2.4, 4.79, 31.88], [-11.46, 12.21, 30.77], [-10.52, 13.95, 29.92], [2.84, 3.27, 29.09], [0.76, 1.29, 28.04], [1.7, 3.04, 27.18], [2.64, 4.78, 26.3], [-11.26, 12.17, 25.25], [-0.37, 0.97, 24.37], [2.83, 3.36, 23.51], [0.73, 1.2, 22.47], [-8.53, 16.02, 21.63], [2.34, 4.82, 20.78], [-11.62, 12.18, 19.7], [-10.75, 13.92, 18.95], [2.63, 3.14, 18.12]], "largest_force_eV_per_A": 0.054}, "run_times": ["structure search with the learned potential PET-MAD and D3 (174 atoms): 235 s on 16 vCPUs (AMD EPYC).", "r²SCAN+rVV10 relaxation of a slab in our DFT code, 5 runs (48 to 174 atoms): 54 to 1,110 s each on 16 vCPUs (Intel Xeon).", "r²SCAN+rVV10 single point of a slab in our DFT code, 5 runs (48 to 174 atoms): 25 to 768 s each on 16 vCPUs (Intel Xeon)."]}